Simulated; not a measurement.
{"formula": "MnNi4Si", "space_group": "C2/m", "property": "magnetocrystalline anisotropy and orbital moments", "method": {"name": "r²SCAN with spin–orbit coupling, in the projected form, by second variation, summed by tetrahedra", "program": "dft", "known_error": "On 20 ferromagnetic metals in our tests, given their measured structures and orders, it had the measured easy direction for 16 and the anisotropy constant within a factor of two for 10, but another order can reverse its sign. r²SCAN has no unique form for spins that can tilt. On 60 random magnets with small cells, in the DFT code but with smearing, older PAW data and coarser k-meshes, the spin–orbit part in its multicollinear form, which we trust less, differed from the projected form's by a median of 21%, and had the other sign for 6. In the projected form, second variation came within 10% of self-consistent runs for 56 of the 58 of those that had both."}, "notes": ["The anisotropy is for 0 K, and includes the dipolar energy. We haven't tested the orbital moments against measurements.", "An element's sites are numbered as they come in the structure.", "The remaining notes are on the crystal's structure and ground state.", "r²SCAN can give a metal moments that are too large, or that the real one lacks, and can choose the wrong order."], "structure": {"cell": {"a": 7.931, "b": 3.393, "c": 5.121, "beta": 107.97}, "sites": [["Mn", "2a", 0, 0, 0], ["Ni", "4i", 0.3361, 0, 0.6602], ["Ni", "4i", 0.3358, 0, 0.173], ["Si", "2c", 0, 0, 0.5]], "relaxed_in": "r²SCAN", "starting_structure": "a calculated one from the Alexandria database"}, "values": {"anisotropy_constant_MJ_per_m3": 0.52, "anisotropy_energy_meV_per_magnetic_atom": 0.21, "easy_axis": "b", "hard_axis": "[1 0 −0.87]", "direction_is_clear_of_the_k_point_error": true, "orbital_moments_μB": {"spins along b": {"Mn": 0.017, "Ni1": 0.024, "Ni2": 0.019}, "spins along [0.48 0 1]": {"Mn": 0.017, "Ni1": 0.021, "Ni2": 0.008}}}, "ground_state": {"method": "r²SCAN", "program": "dft", "energy_above_hull_meV_per_atom": 82, "magnetic_order": "antiferromagnetic"}, "notes_on_the_results": {"notes": ["In the calculated order, spins are parallel out to 3.39 Å, and opposed in all of the Mn–Mn pairs at 4.31 Å and in none at 5.12 Å. The real crystal's pattern can be another.", "Spin–orbit coupling is added to the collinear state by second variation. In r²SCAN the spin moments within atomic spheres are Mn ±3.37, Ni1 ±0.37, Ni2 ±0.26, Si ±0.04 μB. The magnetic atoms are taken to be those of Mn.", "The easiest direction is b. Spins along [0.48 0 1] cost 0.213 meV per magnetic atom more, and along [1 0 −0.87], the hardest, 0.271. The barrier between the first two is K = 0.52 MJ/m³, to within about 0.01 from the k-points and how they are summed.", "In meV per magnetic atom, the energy along [0.48 0 1] less that along b is made of +0.139 from spin–orbit coupling in second variation with smearing, −0.001 from removing the smearing and +0.075 from the dipolar fields between the atoms (without a sample's shape). Half the change in each element's spin–orbit energy is Mn −0.088, Ni +0.230, Si −0.001. That splits what two elements cause together equally between them, and would add up to the first part if second order were exact.", "Orbital moments are means over a site's atoms, projected on orthogonalised (Löwdin) atomic orbitals, in second variation, and positive where parallel to the atom's spin.", "The dipolar part is summed over the spin density of the run without spin–orbit coupling. It leaves out each atom's field on itself, taking an atom to be all the points that lie nearest to it. With touching spheres as the atoms, it would be +0.074 meV per magnetic atom, in place of +0.075.", "In its projected form, r²SCAN sees the spin density only along the direction that is being tested, so a tilt of the spins away from that direction has no exchange field.", "The finest k-mesh has 2,304 points. The directions' energies are summed on it by tetrahedra, which have no smearing but converge more slowly with the k-mesh. The density, the spin and orbital moments and the elements' shares have a Gaussian smearing of 0.1 eV. The PAW data and the cutoff, of 528 eV, are the defaults of the DFT code."]}, "run_times": {"this_property": ["r²SCAN single point (12 atoms, 288 k-points, spin-polarised): 12 s on 8 vCPUs (Intel Xeon).", "NumPy and SciPy, dipolar sum over the spin density: 2 s on 8 vCPUs (Intel Xeon).", "r²SCAN single point with force-theorem magnetic anisotropy, continued from the converged state (12 atoms, 288 k-points, 2,304-point k-mesh for the non-self-consistent bands, spin-polarised): 3.4 min on 8 vCPUs (Intel Xeon).", "Together these used 29 vCPU-minutes."]}}